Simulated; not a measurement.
{"title": "On bare α-MoO₃(010), COF₂ hands one F to one Mo atom, while the rest of it bonds to an O atom", "sort": "barrier of a ligand's transfer to an oxide", "process": "A model of a step in thermal atomic layer etching. Materials and reagents are varied systematically, so this pair needn't be a known or workable etch.", "equation": "O* + COF₂ → O–COF* + F*", "notation": "A star marks what is bound to the surface. Each gas is the one written molecule, though some would condense or form dimers, as those of Al and Ga do strongly.", "surface": "bare α-MoO₃(010). The reacting atom is one of the top Mo atoms, chosen for its low coordination. It starts with 6 O as neighbours. Only paths that hand the ligand to that atom were searched.", "series": [{"series": "On oxides, COF₂ hands one F to a metal atom, while the rest of it bonds to an O atom", "what_changes": "the surface", "here": "bare α-MoO₃(010)"}, {"series": "On bare α-MoO₃(010), a reagent hands one F to one Mo atom, while the rest of it bonds to an O atom", "what_changes": "the reagent", "here": "COF₂"}], "method": {"slab": "The slab was cut from the bulk crystal, with one double layer of octahedra, of which the lower Mo and two in three of their O are held. For this record DFT relaxed all but the 27 held atoms of the slab's 72 (Mo₁₈O₅₄), in a periodic cell of 11.04 by 11.71 Å at 90° (1.29 nm²) that is 22.5 Å high.", "dft": "Plane-wave PAW DFT, with a cutoff of 570 eV (around which the plane waves fade out), the Γ point alone, Gaussian smearing of 0.02 eV and a dipole correction. Each gas is one molecule in a box, at the same cutoff. Structures were converged on r²SCAN+rVV10's own forces, to 0.03 eV/Å unless a doubt says otherwise, by our optimiser, in which a learned potential only chooses the next point. Each energy is then a single point with a search for lower electronic states, magnetic ones included. The values in HSE06-D3(BJ), rev-vdW-DF2, RPBE and ωB97M-V are such single points on r²SCAN+rVV10's structures, and not those methods' own minima or saddles. RPBE has no dispersion term, so can put a state that dispersion binds, as it does a large adsorbed molecule, far too high.", "search": "Paths were searched with the potential PET-MAD (PET-MAD-S 1.6, learned from r²SCAN without spin), with D3(BJ) added. From 16 choices of reacting atoms it relaxed 274 poses with the bonds half made, tried to climb from 43 of them to saddles, and drove the bonds from 20 other starts, and found 25 paths, repeats included. The choices were of these sorts: C goes to a terminal O of the same Mo atom; C goes to a bridging O of the same Mo atom; C goes to a terminal O that isn't bonded to that Mo atom; C goes to a bridging O that isn't bonded to that Mo atom. 3 of the lowest paths were then tried in DFT. The record gives one that runs downhill from the gas if there is one, and otherwise the lowest, preferring those without side reactions. Each saddle has a negative curvature in DFT, and was followed down on both sides. A lower path, or another reaction altogether, may exist. Any barrier between the gas and the path's start wasn't searched for in DFT.", "zero_point_terms": "They are harmonic, from the vibrations of 11 atoms at and around the reacting bonds, with all the others held.", "warnings": "The optimiser's points go through the program's interface for dynamics, which can warn of a trajectory's energy whenever the search jumps to an unrelated structure. A real change of electronic state at a given structure shows against its single point, and is then listed as a doubt."}, "known_errors": ["This sort of step hasn't been checked against measurements on surfaces.", "A search with twice the effort and another seed led DFT to a highest saddle or a product over 0.1 eV lower in 8 of 28 repeated cases (by up to 1.19 eV), and to another sort of outcome in 3. On bare oxides alone, it found a lower one in 4 of 7. A finer k-mesh changed 14 cases' energies by 0.003 eV on average (0.4% of their mean size), and by at most 0.01.", "Molecules and crystals passed our check of the changes between like cases, against measured or tabulated enthalpies, which include the vibrations that these energies lack. r²SCAN+rVV10's mean errors, with their shares of the enthalpies' mean size, were 0.17 eV (5%) for 19 sublimations of halides, 0.10 eV (9%) for 13 gaseous dimers and adducts, 0.31 eV (33%) for 9 gas reactions that each exchange two to four F for Cl (half of it from InF₃ alone) and 0.33 eV (35%) for 4 reactions that form gaseous acetylacetonates. In the first two groups its values mostly lie above the enthalpies. On r²SCAN+rVV10's structures the four shares were 4, 8, 50 and 52% in HSE06-D3(BJ); 11, 10, 39 and 46% in rev-vdW-DF2; 43, 42, 41 and 53% in RPBE; 4, 5, 35 and 24% in ωB97M-V.", "Energies are electronic ones, extrapolated to no smearing, with no zero-point, thermal or entropy terms and no spin–orbit coupling. They hold for this slab and coverage, and the slab's size wasn't varied for this case.", "Products in which the halogen has also taken the site of one of the surface's O weren't sought, so the series leave out the few that turned up. "], "doubts": ["The face's indices are those of the setting Pbnm. The slab is one sheet, which is too thin for a step that removes Mo.", "Some of these results are doubtful; see the notes after them."], "reacting_bonds": {"site_and_mechanism": "C goes to a terminal O of the same Mo atom", "bonds_to_form": ["F75–Mo55", "C73–O64"], "bonds_to_break": ["C73–F75"], "bonds_free_to_break_or_stay": ["O64–Mo55"]}, "outcome": "One saddle was found on the path.", "values": [{"quantity": "barrier", "definition": "The energy of the saddle less that of the adsorbed complex. The path itself starts 0.09 eV above the latter, and no barrier between those two was calculated.", "eV": {"r²SCAN+rVV10": 1.5, "HSE06-D3(BJ)": 1.85, "rev-vdW-DF2": 1.45, "RPBE": 1.77, "ωB97M-V": 1.86}, "agreement": "The slab's 4 methods with dispersion span 0.41 eV, or 27% of r²SCAN+rVV10's value.", "zero_point_term_to_add_eV": {"r²SCAN+rVV10": -0.03}}, {"quantity": "saddle's energy from the gas", "definition": "The energy of the saddle less that of the reactants apart. It's negative where the saddle lies below the gas's level.", "eV": {"r²SCAN+rVV10": 1.19, "HSE06-D3(BJ)": 1.65, "rev-vdW-DF2": 1.27, "RPBE": 2.05, "ωB97M-V": 1.58}, "agreement": "The slab's 4 methods with dispersion agree on the sign, and span 0.46 eV, or 39% of r²SCAN+rVV10's value. RPBE, without dispersion, has the same sign as r²SCAN+rVV10.", "zero_point_term_to_add_eV": {"r²SCAN+rVV10": -0.01}}, {"quantity": "reverse barrier", "definition": "The energy of the saddle less that of the path's end.", "eV": {"r²SCAN+rVV10": 1.08, "HSE06-D3(BJ)": 1.21, "rev-vdW-DF2": 1.01, "RPBE": 0.99, "ωB97M-V": 1.18}, "agreement": "The slab's 4 methods with dispersion span 0.20 eV, or 19% of r²SCAN+rVV10's value.", "zero_point_term_to_add_eV": {"r²SCAN+rVV10": -0.04}}, {"quantity": "largest rise", "definition": "Each method's own largest rise from one state to a later one, between the reactants and the products, among the states that it calculated. In r²SCAN+rVV10 it's from the adsorbed complex to the saddle.", "eV": {"r²SCAN+rVV10": 1.5, "HSE06-D3(BJ)": 1.85, "rev-vdW-DF2": 1.45, "RPBE": 2.05, "ωB97M-V": 1.86}, "agreement": "The slab's 4 methods with dispersion span 0.41 eV, or 27% of r²SCAN+rVV10's value.", "zero_point_term_to_add_eV": {"r²SCAN+rVV10": -0.03}}, {"quantity": "adsorption energy", "definition": "The energy of the adsorbed complex less that of the reactants apart. It's negative where the gas binds, before it reacts. Only places near the reacting sites were searched.", "eV": {"r²SCAN+rVV10": -0.31, "HSE06-D3(BJ)": -0.2, "rev-vdW-DF2": -0.18, "RPBE": 0.28, "ωB97M-V": -0.29}, "agreement": "The slab's 4 methods with dispersion agree on the sign, and span 0.13 eV, or 42% of r²SCAN+rVV10's value. RPBE, without dispersion, has the opposite sign to r²SCAN+rVV10.", "zero_point_term_to_add_eV": {"r²SCAN+rVV10": 0.03}}, {"quantity": "reaction energy", "definition": "The energy of the path's end less that of the reactants apart. It's negative where the step releases energy. The product is the minimum in which this path ends, and may not be the lowest.", "eV": {"r²SCAN+rVV10": 0.11, "HSE06-D3(BJ)": 0.44, "rev-vdW-DF2": 0.27, "RPBE": 1.06, "ωB97M-V": 0.4}, "agreement": "The slab's 4 methods with dispersion agree on the sign, and span 0.33 eV, at least twice the size of r²SCAN+rVV10's value. RPBE, without dispersion, has the same sign as r²SCAN+rVV10.", "zero_point_term_to_add_eV": {"r²SCAN+rVV10": 0.04}}, {"quantity": "reaction energy to the lowest product found", "definition": "The same equation's energy, to the lowest product of a separate search over sites and conformers, which a learned potential proposed and DFT relaxed. No path to that product was calculated. This case's series take this value. Its route or site: C goes to a terminal O of the same Mo atom. In it Mo55 is bonded to O46, F75, O43, O37, O48, O64, O74 and C73; O64 is bonded to C73 and Mo55; C73 is bonded to O74, O64, F76 and Mo55; F75 is bonded to Mo55.", "eV": {"r²SCAN+rVV10": -0.14, "HSE06-D3(BJ)": 0.37, "rev-vdW-DF2": 0.08, "RPBE": 1.06, "ωB97M-V": 0.24}, "agreement": "The slab's 4 methods with dispersion disagree on the sign, and span 0.51 eV, at least twice the size of r²SCAN+rVV10's value. RPBE, without dispersion, has the opposite sign to r²SCAN+rVV10."}], "rate_constants": {"about": "log₁₀ of rates in s⁻¹ over one saddle at one site, by harmonic transition-state theory. Each takes its method's energies, and r²SCAN+rVV10's quantum vibrations of the atoms that the zero-point terms cover, with those under 50 cm⁻¹ raised to that. The spread is that of the methods with dispersion. It isn't the whole error, since tunnelling, other paths, anharmonic motion and the other atoms' entropy are left out. None is given where a barrier is too low for the theory, or from a molecule that the method binds by under 3kT. They haven't been checked against measurements, and aren't rates of growth or etching.", "tables": [{"of": "From the gas over the saddle. It's for a free site and an ideal gas at 1 Torr, and holds while adsorbed molecules mostly desorb again. None is given where they would mostly fill the site.", "rates": [{"celsius": 150, "log10_per_second": {"r²SCAN+rVV10": -13.7, "HSE06-D3(BJ)": -19.1, "rev-vdW-DF2": -14.6, "RPBE": -23.8, "ωB97M-V": -18.2}, "spread_in_decades": 5.4}, {"celsius": 250, "log10_per_second": {"r²SCAN+rVV10": -10.8, "HSE06-D3(BJ)": -15.2, "rev-vdW-DF2": -11.6, "RPBE": -19.1, "ωB97M-V": -14.5}, "spread_in_decades": 4.4}, {"celsius": 350, "log10_per_second": {"r²SCAN+rVV10": -8.9, "HSE06-D3(BJ)": -12.6, "rev-vdW-DF2": -9.5, "RPBE": -15.8, "ωB97M-V": -12.0}, "spread_in_decades": 3.7}]}, {"of": "From the adsorbed complex over the saddle. The molecule can desorb instead, so this doesn't rank gases by how readily they react.", "rates": [{"celsius": 150, "log10_per_second": {"r²SCAN+rVV10": -6.1, "HSE06-D3(BJ)": -10.3, "rev-vdW-DF2": -5.5, "RPBE": null, "ωB97M-V": -10.4}, "spread_in_decades": 4.9}, {"celsius": 250, "log10_per_second": {"r²SCAN+rVV10": -2.8, "HSE06-D3(BJ)": -6.1, "rev-vdW-DF2": -2.3, "RPBE": null, "ωB97M-V": -6.2}, "spread_in_decades": 3.9}, {"celsius": 350, "log10_per_second": {"r²SCAN+rVV10": -0.5, "HSE06-D3(BJ)": -3.3, "rev-vdW-DF2": null, "RPBE": null, "ωB97M-V": -3.4}}]}, {"of": "Backwards from the path's end over the saddle.", "rates": [{"celsius": 150, "log10_per_second": {"r²SCAN+rVV10": -0.3, "HSE06-D3(BJ)": -1.8, "rev-vdW-DF2": 0.6, "RPBE": 0.9, "ωB97M-V": -1.4}, "spread_in_decades": 2.4}, {"celsius": 250, "log10_per_second": {"r²SCAN+rVV10": 2.1, "HSE06-D3(BJ)": 0.9, "rev-vdW-DF2": 2.8, "RPBE": 3.0, "ωB97M-V": 1.2}, "spread_in_decades": 1.9}, {"celsius": 350, "log10_per_second": {"r²SCAN+rVV10": 3.8, "HSE06-D3(BJ)": 2.7, "rev-vdW-DF2": 4.3, "RPBE": 4.5, "ωB97M-V": 3.0}, "spread_in_decades": 1.6}]}]}, "notes": ["HSE06-D3(BJ)'s values are less sure, since the program warned of the surface before the step, the saddle, the path's end and the adsorbed complex (dispersion reference change).", "D3's coefficients for Mo switch near these structures, by a step of about 0.15 eV for each such atom, so HSE06-D3(BJ)'s values, and any that build on them, are less sure."], "states": {"about": "All of these are r²SCAN+rVV10's, unless a key names another method. An atom's number is its place in the cell, and a bonded neighbour is any atom within about 1.3 times the sum of the covalent radii, which at a saddle can be a mere contact. Energies count from the surface before the step, with any arriving gas far away. An imaginary wavenumber is from DFT's curvature along a direction that the optimiser's model gave, so its size is a lower limit. Stiff vibrations are the harmonic ones above 1300 cm⁻¹, of the atoms around the reacting bonds alone. A slab's gap and edges are those of the whole thin slab at its k-points, surface states and underside included, so they aren't the material's own. Where a molecule has no bound empty level, its LUMO is a state of its box. The dipole is the whole cell's, and is positive where its positive end is on top.", "in_order": [{"state": "the surface before the step", "is": "a minimum", "lengths_Å": {"O64–Mo55": 1.67}, "bonded_neighbours_Å": {"Mo55": "O64 1.67, O46 1.75, O37 1.93, O43 1.94, O48 2.18, O28 2.40", "O64": "Mo55 1.67"}, "bader_charges_e": {"Mo55": 2.8, "O64": -0.71}, "gap_eV": {"r²SCAN+rVV10": 2.68, "HSE06-D3(BJ)": 3.66}, "band_edges_from_the_vacuum_eV": {"r²SCAN+rVV10": {"highest_filled": -9.24, "lowest_empty": -6.57}, "HSE06-D3(BJ)": {"highest_filled": -9.99, "lowest_empty": -6.33}}, "dipole_e_Å": 0.03}, {"state": "the arriving gas", "is": "a molecule of COF₂", "lengths_Å": {"C73–F75": 1.32}, "stiff_vibrations_per_cm": [1958], "bonded_neighbours_Å": {"C73": "O74 1.17, F76 1.32, F75 1.32", "F75": "C73 1.32"}, "bader_charges_e": {"C73": 2.49, "F75": -0.65}, "homo_lumo_gap_eV": {"r²SCAN+rVV10": 7.52, "HSE06-D3(BJ)": 9.08}}, {"state": "the adsorbed complex", "is": "a minimum off the path, the lowest that was found with the gas whole, which may lie at another site", "energy_eV": -0.31, "lengths_Å": {"C73–F75": 1.31, "C73–O64": 2.75, "O74–Mo58": 3.48}, "stiff_vibrations_per_cm": [1929], "bonded_neighbours_Å": {"Mo58": "O67 1.66, O49 1.75, O37 1.94, O40 1.94, O51 2.19, O31 2.40", "O64": "Mo55 1.67", "C73": "O74 1.18, F76 1.31, F75 1.31", "O74": "C73 1.18", "F75": "C73 1.31"}, "bader_charges_e": {"Mo58": 2.8, "O64": -0.74, "C73": 2.52, "O74": -1.21, "F75": -0.65, "sum over the atoms from the gas": 0.0}, "gap_eV": {"r²SCAN+rVV10": 2.67, "HSE06-D3(BJ)": 3.66}, "dipole_e_Å": 0.24}, {"state": "the path's start", "is": "a minimum", "energy_eV": -0.22, "lengths_Å": {"F75–Mo55": 3.68, "C73–O64": 2.76, "C73–F75": 1.33, "O64–Mo55": 1.67}}, {"state": "the saddle", "is": "a saddle", "energy_eV": 1.19, "lengths_Å": {"F75–Mo55": 2.28, "C73–O64": 1.68, "C73–F75": 1.61, "O64–Mo55": 1.77}, "angles_deg": {"C73–F75–Mo55": 93, "O64–Mo55–F75": 67, "F75–C73–O64": 87, "Mo55–O64–C73": 112}, "imaginary_wavenumber_per_cm": 409, "stiff_vibrations_per_cm": [1908], "bonded_neighbours_Å": {"Mo55": "O46 1.73, O64 1.77, O37 1.89, O43 1.99, O48 2.20, O28 2.34, F75 2.28", "O64": "C73 1.68, Mo55 1.77", "C73": "O74 1.17, O64 1.68, F76 1.31, F75 1.61", "F75": "C73 1.61, Mo55 2.28"}, "bader_charges_e": {"Mo55": 2.84, "O64": -0.81, "C73": 2.3, "F75": -0.61, "sum over the atoms from the gas": -0.15}, "gap_eV": {"r²SCAN+rVV10": 2.46, "HSE06-D3(BJ)": 3.49}, "dipole_e_Å": -0.12}, {"state": "the path's end", "is": "a minimum", "energy_eV": 0.11, "lengths_Å": {"F75–Mo55": 1.89, "C73–O64": 1.33, "C73–F75": 2.42, "O64–Mo55": 1.94}, "stiff_vibrations_per_cm": [1865], "bonded_neighbours_Å": {"Mo55": "O46 1.71, O64 1.94, O37 1.96, O43 2.03, O48 2.10, O28 2.36, F75 1.89", "O64": "C73 1.33, Mo55 1.94", "C73": "O74 1.18, O64 1.33, F76 1.33", "F75": "Mo55 1.89"}, "bader_charges_e": {"Mo55": 2.91, "O64": -1.1, "C73": 2.42, "F75": -0.6, "sum over the atoms from the gas": 0.0}, "gap_eV": {"r²SCAN+rVV10": 1.81, "HSE06-D3(BJ)": 2.94}, "dipole_e_Å": -0.15}]}, "structures": {"about": "Positions in Å of the reacting groups and the atoms that hold them, with the vacuum along +z. The minima and saddles are r²SCAN+rVV10's. The slab is periodic in its plane, so two bonded atoms may be printed a cell apart.", "the path's start": "O28 0.92 -0.01 8.19; O37 2.75 -0.01 10.06; O43 -0.92 -0.01 10.03; O46 0.91 2.01 10.33; O48 0.91 -1.89 10.30; Mo55 0.91 0.28 10.56; O64 0.89 0.11 12.22; C73 2.24 1.41 14.24; O74 2.74 0.49 14.77; F75 2.74 2.07 13.20; F76 1.11 1.99 14.57", "the saddle": "O28 0.92 0.01 8.23; O37 2.75 -0.05 10.04; O43 -0.91 -0.02 9.97; O46 0.81 1.99 10.25; O48 0.91 -1.87 10.26; Mo55 0.96 0.30 10.56; O64 0.45 -0.08 12.21; C73 1.51 0.54 13.36; O74 2.11 -0.28 13.95; F75 2.29 1.25 12.15; F76 0.81 1.54 13.83", "the path's end": "O28 0.91 -0.01 8.27; O37 2.77 -0.03 9.91; O43 -0.94 0.00 9.94; O46 0.88 1.92 10.28; O48 0.94 -1.85 10.41; Mo55 0.96 0.25 10.62; O64 -0.17 0.04 12.18; C73 0.20 -0.19 13.45; O74 0.50 -1.22 13.92; F75 2.11 0.45 12.11; F76 0.09 0.94 14.14"}, "notes_on_the_results": {"doubts": ["The program warned of the lowest product in HSE06-D3(BJ) (dispersion reference change)."]}, "run_times": ["search for a molecule's low forms with the learned potential OrbMol-v2 (4 atoms): 11 s on 8 vCPUs (AMD EPYC).", "search for the step's paths with the learned potential PET-MAD and D3(BJ) (76 atoms): 3,467 s on 16 vCPUs (AMD EPYC).", "r²SCAN+rVV10 relaxation, with the learned potential PET-MAD choosing the steps, 11 runs (72 to 76 atoms): 46 to 707 s each on 16 vCPUs (AMD EPYC, Intel Xeon).", "r²SCAN+rVV10 single point, with a search for lower electronic states, 14 runs (72 to 76 atoms): 59 to 167 s each on 16 vCPUs (AMD EPYC, Intel Xeon).", "r²SCAN+rVV10 relaxation of a molecule in the DFT code, with the learned potential PET-MAD choosing the steps (4 atoms): 28 s on 8 vCPUs (Intel Xeon).", "r²SCAN+rVV10 single point of a molecule in the DFT code, with a search for lower electronic states (4 atoms): 18 s on 8 vCPUs (AMD EPYC).", "r²SCAN+rVV10 search for saddles and their ends in the DFT code, with the learned potential PET-MAD choosing the steps (76 atoms): 735 s on 16 vCPUs (AMD EPYC).", "search for the lowest product with the learned potential PET-MAD and D3(BJ) (76 atoms): 608 s on 16 vCPUs (AMD EPYC).", "rev-vdW-DF2 single point, with a search for lower electronic states, 2 runs (72 to 76 atoms): 35 to 43 s each on 16 vCPUs (AMD EPYC).", "RPBE single point, with a search for lower electronic states, 2 runs (72 to 76 atoms): 21 to 26 s each on 16 vCPUs (AMD EPYC).", "HSE06-D3(BJ) single point, with a search for lower electronic states (76 atoms): 692 s on 16 vCPUs (Intel Xeon).", "ωB97M-V single point, with a search for lower electronic states (76 atoms): 629 s on 16 vCPUs (AMD EPYC).", "rev-vdW-DF2 single point of a molecule in the DFT code, with a search for lower electronic states (4 atoms): 18 s on 8 vCPUs (Intel Xeon).", "RPBE single point of a molecule in the DFT code, with a search for lower electronic states (4 atoms): 13 s on 8 vCPUs (AMD EPYC).", "HSE06-D3(BJ) single point of a molecule in the DFT code, with a search for lower electronic states (4 atoms): 25 s on 8 vCPUs (AMD EPYC).", "ωB97M-V single point of a molecule in the DFT code, with a search for lower electronic states (4 atoms): 54 s on 8 vCPUs (Intel Xeon).", "HSE06-D3(BJ) single point, with a search for lower electronic states (72 atoms): 15 s on one H200.", "ωB97M-V single point, with a search for lower electronic states (72 atoms): 29 s on one H100.", "rev-vdW-DF2 single points on 3 structures in the DFT code, with a search for lower electronic states (76 atoms): 179 s on 16 vCPUs (Intel Xeon).", "RPBE single points on 3 structures in the DFT code, with a search for lower electronic states (76 atoms): 112 s on 16 vCPUs (AMD EPYC).", "HSE06-D3(BJ) single points on 3 structures in the DFT code, with a search for lower electronic states (76 atoms): 41 s on one H200.", "ωB97M-V single points on 3 structures in the DFT code, with a search for lower electronic states (76 atoms): 70 s on one H200.", "r²SCAN+rVV10 force constants by finite differences in the DFT code, 4 runs (72 to 76 atoms): 285 to 728 s each on 16 vCPUs (AMD EPYC, Intel Xeon).", "r²SCAN+rVV10 force constants by finite differences in the DFT code (4 atoms): 86 s on 8 vCPUs (Intel Xeon)."]}